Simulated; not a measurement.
{"formula": "NaAt·2H2O", "space_group": "P-1", "property": "refractive index and optical absorption", "method": {"name": "r²SCAN with spin–orbit coupling, by independent particles, with the shift that would give HSE06's gap without the coupling, and without excitons, local fields or phonons", "program": "dft", "known_error": "In our tests it missed 15 measured gaps of compounds of Tl, Pb or Bi by 0.4 eV on average, mostly too low, and eight refractive indices were 4% too high."}, "notes": ["Each transition is smeared by 0.1 eV, which limits how well an onset is placed.", "Local fields would lower the index and the absorption most for light polarised perpendicular to its layers. In our tests on four layered semiconductors, that index less the one within the layers was 0.2 to 0.6 too high, so a large birefringence may be half the real one, and a small one many times too small or of the wrong sign.", "The remaining notes are on the crystal's structure and ground state.", "Nearly all the compounds of At from which the hull is built are copies of like elements' compounds, so a missing competing phase is likelier than usual.", "Spin–orbit coupling, left out unless a result names it, is strong in At. In our r²SCAN tests it raised four astatides' formation energies by 0.2 eV per At atom, lowered KAtF₄'s by as much, and narrowed the astatides' gaps by up to 0.9 eV.", "The gap in r²SCAN+rVV10 is typically 20 to 30% too narrow, by our tests.", "With spin–orbit coupling a gap in r²SCAN+rVV10 is usually too narrow, so it needn't be nearer the real one than the gap without."], "structure": {"cell": {"a": 5.896, "b": 7.218, "c": 7.253, "alpha": 109.75, "beta": 98.62, "gamma": 114.21}, "sites": [["Na", "2i", 0.1834, 0.3642, 0.0162], ["O", "2i", 0.2136, 0.7147, 0.2092], ["O", "2i", 0.3828, 0.5139, 0.7954], ["H", "2i", 0.2016, 0.7527, 0.3484], ["H", "2i", 0.2925, 0.3934, 0.6539], ["H", "2i", 0.3792, 0.8409, 0.2274], ["H", "2i", 0.3455, 0.6314, 0.7875], ["At", "2i", 0.1276, 0.8741, 0.7198]], "relaxed_in": "r²SCAN+rVV10", "starting_structure": "a guess, made by putting other elements into another crystal's structure, with its cell estimated from like compounds, by learned potentials and a fit to DFT's volumes"}, "values": {"refractive_index_at_long_wavelengths": 1.74, "electronic_permittivity": 3.03, "refractive_index_at_589_nm": 1.8, "refractive_index_at_589_nm_by_polarisation": {"at 14° from b": 1.77, "at 12° from a": 1.8, "nearly perpendicular to the ab plane": 1.82}, "birefringence_at_long_wavelengths": 0.04, "birefringence_at_589_nm": 0.05, "abbe_number": 17, "onset_of_direct_absorption_at_1_per_μm_eV": 3.41, "onset_above_band_gap_eV": 0.08, "onset_of_direct_absorption_at_10_per_μm_eV": 4.36, "direct_absorption_at_589_nm_per_μm": 0, "efficiency_of_an_ideal_solar_cell_0.5_μm_thick_by_direct_absorption_percent": 1.7}, "ground_state": {"method": "r²SCAN+rVV10", "program": "dft", "energy_above_hull_meV_per_atom": 0, "magnetic_order": "none"}, "notes_on_the_results": {"notes": ["Every transition is moved up by 0.46 eV, which without the coupling would make the least direct gap 4.04 eV, as in HSE06. The coupling narrows r²SCAN's least direct gap by 0.70 eV, to 2.88 eV, which the shift makes 3.34 eV. It narrows r²SCAN's band gap by 0.67 eV, and the same change turns the 3.99 eV in HSE06 into 3.33 eV.", "Some polarisation reaches 1 per μm at 3.36 eV, and at 3.64 eV all of them do, a spread of 0.27 eV. The first polarisation lies at 32° from c and the last at 53° from b, 88° apart.", "Up to 10 eV, the mean ε₂, smoothed by 0.1 eV, has a peak of 3.9 at 6.5 eV.", "Without the coupling, by the same functional and shift, absorption would reach 1 per μm at 4.11 eV, which is 0.12 eV above its band gap of 3.99 eV; the spread between polarisations would be 0.43 eV; the index at 589 nm would be 1.76; the Abbe number would be 22.8; a film's efficiency would be 0.0%."]}, "run_times": {"this_property": ["r²SCAN single point (16 atoms, 48 k-points): 10 s on 4 vCPUs (AMD EPYC).", "r²SCAN single point (16 atoms, 175 k-points): 10 s on 16 vCPUs (AMD EPYC).", "r²SCAN single point with band energies (16 atoms, 48 k-points, bands at 155 k-points): 15 s on 16 vCPUs (AMD EPYC).", "r²SCAN single point with band energies (16 atoms, 48 k-points, bands at 22 k-points): 13 s on 4 vCPUs (AMD EPYC).", "HSE06 single point with band energies (16 atoms, 36 k-points, bands at 7 k-points): 33 s on 16 vCPUs (AMD EPYC).", "r²SCAN+SOC single point with band energies (16 atoms, 48 k-points, with a search for the band edges over many further k-points): 2.7 min on 16 vCPUs (AMD EPYC).", "r²SCAN+SOC single point with independent-particle optics (16 atoms, 112 k-points, 896-point k-mesh for the optics, 104 empty bands): 38 min on 16 vCPUs (AMD EPYC).", "r²SCAN single point with independent-particle optics, 2 runs (16 atoms, 52 empty bands): 1.9 min (112 k-points, 896-point k-mesh for the optics) and 2.7 min (80 k-points, k·p interpolation between the k-points) on 16 vCPUs (AMD EPYC).", "Together these used 12 vCPU-hours."]}}